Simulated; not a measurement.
{"material": "amorphous SiO₂/largely crystalline HfO₂ with an oxide layer of 50% Sr and 50% Ti", "family": "dipole layers between amorphous silica and largely crystalline hafnia", "design": {"dopant": "Sr", "codopant": "Ti", "share": 50}, "added_cations_1e14_per_cm2": {"Sr": 3.63, "Ti": 3.63}, "method": "Learned potentials made this structure. NEP89 quenched the two films, and PET-MAD relaxed them, and then, with every mass set to 25 u, melted the middle of the stack at 5000 K, held it at 3200 K for 4.5 ps, cooled it to 1400 K in 9 ps and then to 100 K, and relaxed it. r²SCAN at 500 eV (PAW, Γ point, dipole correction) then relaxed it for up to 12 steps, towards 0.12 eV/Å. Atoms tagged 0 stayed where the potentials put them, and those tagged 2 moved as one body. The undoped stacks' and crystalline oxides' values were calculated beforehand in the DFT code, with the same PAW files. A threshold shift is the vacuum step of a blank, which is the same stack with a layer of HfO₂, less this stack's.", "check_against_measurements": "This method missed its check: for six elements, differences between mean shifts were 0.32 V off, where 0.25 was allowed and predicting no change gives 0.44. That supports a large change's direction, and not its size. The other quantities are unchecked. Measured with Sr alone, in other stacks: the most negative of five caps of unknown dose (Kirsch et al., Applied Physics Letters, 2008), whose shifts were 0.25 to 0.6 V in size (Sivasubramani et al., VLSI Symposium 2007). Measured with Ti alone, in other stacks: about +0.25 V for 1 nm of its oxide (Maeng et al., Applied Physics Letters 96, 082905, 2010).", "limits": "There is no silicon channel, gate metal or fixed charge, and the layer was put at the interface by hand. The potentials have no explicit long-range electrostatics. PET-MAD's energies favour large dipoles more than r²SCAN's do, so it probably exaggerates differences between layers. The slab's free faces can set its gap. The melt's height is fixed by an assumed volume for each oxide, which the added thickness mostly repeats.", "note": "This is one small glass. Its step scatters from glass to glass by 0.6 to 1.2 V, depending on the layer, so only the mean of many is a prediction. A state's shares are as the DFT code divides it among the atoms, and another division would give other shares.", "zero_of_the_shifts": "The blank only adds HfO₂ to HfO₂, which should shift nothing, yet its vacuum step lies 0.26 ± 0.05 V from that of the stack with no layer, for an unknown cause. So the zero of these shifts is unsure by about that much, and those from the blank were mostly more negative than the measured ones.", "threshold_shift_of_all_cells_V": {"mean": -0.597, "standard_error": 0.075, "cells": 128, "mean_from_the_stack_with_no_layer": -0.332}, "r2SCAN": {"vacuum_step_hafnia_less_silica_eV": -0.597, "slab_gap_eV": 2.584, "highest_filled_state_shares": {"O": 0.96, "Si": 0.0, "Hf": 0.02, "Sr": 0.01, "Ti": 0.0}, "lowest_empty_state_shares": {"O": 0.2, "Si": 0.02, "Hf": 0.0, "Sr": 0.02, "Ti": 0.77}, "threshold_shift_V": -0.693, "largest_force_left_eV_per_angstrom": 0.464, "dopants": {"Sr": {"effective_coordination_number": 5.45, "oxygen_bond_angstrom": 2.58, "share_of_its_oxygens_on_Si": 0.4, "share_of_its_oxygens_on_Hf": 0.65}, "Ti": {"effective_coordination_number": 4.43, "oxygen_bond_angstrom": 1.889, "share_of_its_oxygens_on_Si": 0.16, "share_of_its_oxygens_on_Hf": 0.74}}, "Si_O_Si_bridges": 43, "oxygens_on_one_Si": 10, "O_O_bonds": 0}, "structure_from_the_learned_potentials": {"cell_angstrom": [10.5, 10.5, 29.0], "elements": "O O O Si O Si Si Si Si O O O Si O O Si O O Si O Si O O Si O Si O Si O Si O O O O O Si O O Si O Si O O O O O O Si O O O O O O O Si O Si Si Si Si O Si O O O O O Si O O O O Hf O Hf Hf O O O O O O O O O Hf Hf O O O Hf O Hf O O O O Hf O Hf O O O Hf O Hf Hf O O O O Hf Hf Hf O Hf Hf O Hf O O O Hf Hf Hf O O O Hf O Hf O O O O O O O O Hf O O O Sr Sr Ti O O O O O Sr O O Ti O Sr Ti O O O O Ti", "tags": "10100111100101111100001100001000111111010101001000010001111010110101010022122122122221112121112222212211211121221221111211112212122111212111122211111111111111111111", "positions_angstrom": [[2.797, 5.393, 10.229], [8.64, 5.703, 7.618], [2.155, 9.786, 9.195], [5.654, 4.928, 6.808], [6.681, 10.021, 8.918], [6.014, 0.952, 9.189], [7.357, 3.539, 15.634], [2.367, 6.418, 11.438], [1.609, 4.811, 9.298], [6.353, 4.644, 8.255], [8.553, 8.902, 7.5], [9.512, 2.131, 10.74], [1.719, 0.686, 8.599], [8.082, 0.548, 12.283], [6.099, 6.945, 11.314], [8.399, 0.985, 10.776], [4.708, 0.753, 10.136], [0.418, 10.277, 15.075], [2.967, 1.622, 6.03], [2.766, 3.223, 5.719], [8.082, 9.222, 8.997], [2.188, 3.916, 8.088], [8.082, 7.944, 10.069], [2.013, 1.788, 11.531], [8.873, 7.211, 5.471], [7.969, 4.474, 8.465], [9.904, 9.843, 5.459], [2.728, 4.519, 6.673], [9.785, 5.708, 14.498], [0.227, 0.651, 6.0], [0.451, 7.987, 6.84], [4.494, 1.259, 5.537], [9.738, 4.044, 12.44], [8.997, 10.322, 9.794], [8.448, 4.452, 9.999], [2.707, 8.332, 9.435], [1.599, 1.61, 9.952], [4.985, 9.299, 12.069], [8.563, 2.838, 6.077], [2.87, 0.455, 11.918], [8.208, 5.837, 6.047], [7.105, 1.732, 10.082], [2.876, 1.287, 7.624], [1.439, 5.689, 12.491], [8.455, 3.114, 7.691], [5.592, 3.574, 5.943], [3.724, 6.899, 12.193], [9.53, 8.482, 6.286], [0.432, 0.506, 7.616], [6.58, 5.996, 6.0], [1.726, 0.815, 5.338], [1.787, 7.72, 10.644], [4.114, 5.325, 6.934], [0.811, 6.047, 8.627], [7.326, 1.817, 5.662], [7.639, 7.411, 11.589], [5.348, 1.098, 12.793], [4.455, 0.36, 11.698], [4.779, 7.816, 11.381], [1.43, 6.865, 7.375], [9.627, 3.707, 10.839], [1.761, 5.754, 6.224], [8.853, 5.084, 13.41], [0.561, 4.07, 10.238], [8.563, 4.352, 5.391], [7.666, 8.49, 12.772], [5.712, 1.647, 7.775], [4.242, 8.233, 9.922], [5.797, 2.002, 6.204], [8.295, 6.067, 12.225], [2.737, 7.598, 8.005], [9.898, 2.016, 5.696], [8.267, 3.146, 21.849], [9.74, 10.145, 23.233], [7.106, 0.677, 14.955], [9.742, 3.146, 23.233], [1.903, 8.395, 22.13], [1.652, 6.724, 17.847], [0.536, 4.894, 23.601], [3.016, 6.645, 21.846], [3.454, 0.839, 15.611], [5.737, 6.647, 21.652], [8.595, 1.397, 23.662], [3.344, 4.896, 23.66], [8.265, 6.649, 21.85], [2.888, 3.167, 11.88], [0.579, 3.061, 19.511], [5.987, 7.37, 15.972], [0.536, 8.396, 23.604], [7.757, 3.964, 14.033], [5.736, 10.146, 21.652], [0.253, 10.187, 19.467], [6.688, 6.754, 18.274], [7.94, 4.975, 18.295], [0.49, 3.145, 21.645], [5.784, 1.395, 23.609], [3.018, 3.146, 21.845], [8.596, 8.398, 23.662], [4.49, 3.144, 23.236], [4.412, 2.384, 17.747], [7.154, 1.397, 22.137], [3.343, 1.396, 23.659], [7.396, 4.977, 16.389], [7.022, 8.748, 19.931], [7.155, 4.896, 22.136], [6.919, 1.365, 19.998], [0.544, 6.757, 19.49], [8.248, 8.318, 18.372], [0.487, 10.144, 21.646], [9.726, 1.433, 19.663], [0.488, 6.646, 21.647], [8.597, 4.898, 23.661], [5.54, 10.168, 19.525], [7.152, 8.397, 22.139], [1.905, 4.894, 22.13], [4.296, 1.35, 19.957], [3.039, 8.242, 18.013], [6.58, 10.031, 13.506], [1.559, 10.442, 17.855], [4.487, 10.145, 23.236], [1.795, 8.435, 19.867], [9.432, 3.67, 18.599], [9.361, 6.48, 18.322], [5.405, 0.898, 16.155], [1.904, 1.396, 22.13], [9.741, 6.646, 23.233], [6.88, 4.942, 20.061], [5.785, 4.895, 23.606], [1.728, 1.296, 20.03], [4.488, 6.644, 23.236], [5.74, 3.145, 21.652], [5.432, 3.073, 19.525], [4.522, 8.121, 19.594], [7.942, 8.025, 16.388], [3.343, 8.396, 23.658], [5.578, 6.117, 14.627], [0.536, 1.396, 23.601], [6.561, 0.277, 17.764], [4.456, 4.938, 19.278], [9.789, 8.423, 19.756], [8.23, 1.569, 18.261], [3.015, 10.146, 21.846], [8.264, 10.147, 21.849], [5.784, 8.396, 23.611], [9.426, 1.428, 14.181], [3.196, 4.664, 17.004], [1.577, 3.905, 13.083], [2.342, 8.592, 16.076], [0.901, 2.063, 12.693], [5.541, 9.204, 15.144], [4.072, 10.154, 18.015], [6.877, 3.156, 18.2], [4.973, 4.126, 13.482], [8.45, 2.487, 16.275], [2.519, 4.04, 14.504], [5.404, 6.48, 19.6], [9.167, 10.157, 18.019], [10.342, 7.663, 15.617], [1.941, 10.313, 15.947], [1.873, 2.788, 18.012], [4.366, 7.01, 17.192], [5.852, 2.891, 15.508], [1.336, 4.909, 20.004], [3.03, 1.318, 18.498]]}, "structure_after_r2SCAN": {"cell_angstrom": [10.5, 10.5, 29.0], "elements": "O O O Si O Si Si Si Si O O O Si O O Si O O Si O Si O O Si O Si O Si O Si O O O O O Si O O Si O Si O O O O O O Si O O O O O O O Si O Si Si Si Si O Si O O O O O Si O O O O Hf O Hf Hf O O O O O O O O O Hf Hf O O O Hf O Hf O O O O Hf O Hf O O O Hf O Hf Hf O O O O Hf Hf Hf O Hf Hf O Hf O O O Hf Hf Hf O O O Hf O Hf O O O O O O O O Hf O O O Sr Sr Ti O O O O O Sr O O Ti O Sr Ti O O O O Ti", "tags": "10100111100101111100001100001000111111010101001000010001111010110101010022122122122221112121112222212211211121221221111211112212122111212111122211111111111111111111", "positions_angstrom": [[2.844, 5.436, 10.17], [8.64, 5.703, 7.618], [2.239, 9.804, 9.167], [5.654, 4.928, 6.808], [6.681, 10.021, 8.918], [6.019, 0.953, 9.182], [7.421, 4.108, 15.386], [2.417, 6.455, 11.384], [1.633, 4.827, 9.288], [6.353, 4.644, 8.255], [8.553, 8.902, 7.5], [9.542, 2.168, 10.658], [1.719, 0.686, 8.599], [8.162, 0.657, 12.268], [6.194, 6.936, 11.421], [8.43, 1.023, 10.745], [4.688, 0.758, 10.082], [0.589, 10.498, 14.837], [2.967, 1.622, 6.03], [2.766, 3.223, 5.719], [8.082, 9.222, 8.997], [2.188, 3.916, 8.088], [8.054, 7.935, 9.984], [2.034, 1.8, 11.502], [8.873, 7.211, 5.471], [7.969, 4.474, 8.465], [9.904, 9.843, 5.459], [2.728, 4.519, 6.673], [9.991, 5.867, 14.394], [0.227, 0.651, 6.0], [0.451, 7.987, 6.84], [4.494, 1.259, 5.537], [9.778, 4.086, 12.408], [8.999, 10.32, 9.794], [8.451, 4.465, 9.998], [2.786, 8.351, 9.413], [1.573, 1.599, 9.941], [5.017, 9.321, 12.005], [8.563, 2.838, 6.077], [2.879, 0.461, 11.902], [8.208, 5.837, 6.047], [7.112, 1.742, 10.064], [2.876, 1.287, 7.624], [1.448, 5.735, 12.388], [8.455, 3.114, 7.691], [5.592, 3.574, 5.943], [3.798, 6.869, 12.146], [9.53, 8.482, 6.286], [0.432, 0.506, 7.616], [6.58, 5.996, 6.0], [1.726, 0.815, 5.338], [1.864, 7.783, 10.637], [4.114, 5.325, 6.934], [0.811, 6.047, 8.627], [7.326, 1.817, 5.662], [7.733, 7.525, 11.543], [5.376, 1.15, 12.677], [4.461, 0.372, 11.645], [4.86, 7.819, 11.368], [1.43, 6.865, 7.375], [9.656, 3.734, 10.811], [1.761, 5.754, 6.224], [9.058, 5.333, 13.26], [0.598, 4.088, 10.235], [8.563, 4.352, 5.391], [7.712, 8.625, 12.686], [5.712, 1.647, 7.775], [4.325, 8.175, 9.886], [5.797, 2.002, 6.204], [8.675, 6.32, 12.03], [2.737, 7.598, 8.005], [9.898, 2.016, 5.696], [8.461, 3.811, 21.502], [9.935, 10.81, 22.887], [7.057, 0.999, 14.82], [9.936, 3.81, 22.887], [2.097, 9.06, 21.784], [1.77, 7.439, 17.488], [0.73, 5.558, 23.254], [3.21, 7.31, 21.499], [3.628, 1.346, 15.24], [5.931, 7.312, 21.305], [8.789, 2.062, 23.315], [3.538, 5.56, 23.313], [8.459, 7.314, 21.503], [2.91, 3.186, 11.765], [0.762, 3.712, 19.163], [6.165, 7.522, 15.86], [0.73, 9.061, 23.257], [7.716, 4.51, 13.784], [5.93, 10.811, 21.306], [0.434, 10.832, 19.116], [6.911, 7.378, 17.949], [8.142, 5.593, 18.001], [0.684, 3.81, 21.299], [5.978, 2.06, 23.262], [3.212, 3.811, 21.498], [8.79, 9.063, 23.316], [4.684, 3.809, 22.889], [4.583, 2.989, 17.418], [7.348, 2.062, 21.791], [3.537, 2.061, 23.312], [7.514, 5.599, 16.083], [7.235, 9.404, 19.572], [7.349, 5.561, 21.789], [7.103, 2.055, 19.677], [0.714, 7.405, 19.15], [8.437, 8.99, 17.982], [0.681, 10.809, 21.3], [9.917, 2.072, 19.348], [0.682, 7.311, 21.3], [8.791, 5.563, 23.314], [5.719, 10.78, 19.217], [7.346, 9.062, 21.792], [2.1, 5.559, 21.784], [4.461, 1.987, 19.623], [3.242, 8.874, 17.779], [6.614, 10.173, 13.473], [1.776, 11.011, 17.504], [4.681, 10.81, 22.89], [1.982, 9.086, 19.541], [9.608, 4.259, 18.221], [9.547, 7.086, 18.001], [5.468, 1.557, 15.996], [2.098, 2.061, 21.783], [9.935, 7.311, 22.886], [7.072, 5.599, 19.715], [5.979, 5.56, 23.259], [1.906, 1.938, 19.677], [4.682, 7.309, 22.889], [5.934, 3.81, 21.305], [5.604, 3.694, 19.216], [4.703, 8.833, 19.354], [8.171, 8.509, 16.05], [3.537, 9.06, 23.311], [5.194, 6.206, 14.823], [0.73, 2.061, 23.254], [6.756, 0.873, 17.514], [4.621, 5.526, 19.032], [9.973, 9.079, 19.362], [8.395, 2.204, 17.985], [3.209, 10.811, 21.5], [8.458, 10.812, 21.503], [5.978, 9.06, 23.264], [9.434, 1.569, 14.149], [3.484, 5.247, 16.551], [1.64, 3.954, 12.982], [2.758, 9.114, 15.779], [0.936, 2.114, 12.658], [5.667, 9.183, 14.9], [4.277, 10.794, 17.666], [7.031, 3.807, 17.849], [5.024, 4.499, 13.193], [8.538, 3.048, 15.952], [2.638, 4.194, 14.329], [5.538, 7.118, 19.209], [9.365, 10.836, 17.646], [10.564, 7.968, 15.384], [2.158, 10.748, 15.603], [2.048, 3.399, 17.662], [4.589, 7.466, 17.241], [5.948, 3.424, 15.252], [1.503, 5.558, 19.641], [3.164, 1.942, 18.175]]}, "run_times": ["melt and quench of 2 cells with the learned potential PET-MAD, 64 runs (164 atoms): 2,207 to 5,026 s each on 4 vCPUs (AMD EPYC, Intel Xeon).", "r²SCAN relaxation, 128 runs (164 atoms): 118 to 1,129 s each on 16 vCPUs (AMD EPYC, Intel Xeon).", "HSE06 single point, 4 runs (164 atoms): 443 to 894 s each on 16 vCPUs (AMD EPYC, Intel Xeon)."]}